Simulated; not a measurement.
{"formula": "CrCoPt2", "space_group": "P4/mmm", "property": "surface energy and work function", "of": {"face": "(1 1 1)", "termination": "CrCoPt2, with CrCoPt2 at 2.21 Å beneath it as cut"}, "method": {"name": "r²SCAN on a slab", "program": "dft", "known_error": "In our r²SCAN tests on four faces of Fe and Ni, work functions were 0.25 to 1.0 eV too low, and Fe's mean surface energy matched measurement; other magnets' are untested."}, "notes": ["The slab was started in the crystal's magnetic order, and no other was tried at the face.", "The surface stress is rough: in our test on one face of a metal, it went from 0.8 to 1.9 N/m with the mesh and the thickness.", "The moments are sizes, for each element's outermost atoms, however deep those lie. Each is within a sphere whose radius is about 0.4 of its atom's shortest bond, so a change in that bond at the face changes the value by that alone.", "The cut breaks 15.8 Co–Pt (2.68 Å), 15.8 Cr–Pt (2.68 Å), 7.9 Cr–Co (2.74 Å) and 7.9 Pt–Pt (2.74 Å) bonds per nm², for the two new faces together.", "The slab is bare and stoichiometric. A learned potential (PET-OMat) chose its cut and starting positions, from which r²SCAN relaxed it. A reconstruction may have been missed, and no other thickness was tried.", "The values leave out spin–orbit coupling.", "The remaining notes are on the crystal's structure and ground state.", "r²SCAN puts the magnetic metals Cr, Fe and Co too low in energy beside many of their compounds, so one that has been made can seem unstable, most of all where that element is among its competing phases.", "r²SCAN can give a metal moments that are too large, or that the real one lacks, and can choose the wrong order."], "structure": {"cell": {"a": 3.879, "c": 3.706}, "sites": [["Cr", "1a", 0, 0, 0], ["Co", "1c", 0.5, 0.5, 0], ["Pt", "2e", 0, 0.5, 0.5]], "relaxed_in": "r²SCAN", "starting_structure": "a calculated one from the Materials Project", "slab": {"atoms": 20, "thickness_A": 11.0, "surface_cell": {"a": 5.36, "b": 5.36, "gamma": 61.5}}}, "values": {"surface_energy_J_per_m2": 1.86, "work_function_eV": 4.92, "tensile_surface_stress_averaged_over_directions_N_per_m": 2.1, "outer_atoms_move_out_from_slab_middle_A": {"Co": -0.05, "Cr": 0.04, "Pt": -0.04}, "moment_within_spheres_of_topmost_atoms_μB": {"Co": 2.16, "Cr": 3.44}, "their_moment_within_spheres_in_the_crystal_μB": {"Co": 2.02, "Cr": 3.17}}, "ground_state": {"method": "r²SCAN", "program": "dft", "energy_above_hull_meV_per_atom": 46, "magnetic_order": "ferrimagnetic"}, "run_times": {"this_property": ["The learned potential PET-OMat, first guess at the structure, which DFT may not use (4 atoms): 9 s on 4 vCPUs (Intel Xeon).", "The learned potential PET-OMat, screening and relaxations of candidate slabs, 3 runs (at most 96 atoms): from 20 s (1 face) to 1.7 min (13 faces) on 16 vCPUs, summing to 2.4 min.", "r²SCAN relaxation in a fixed cell (20 atoms, 49 k-points, spin-polarised, cell with vacuum, 5 steps): 4.5 min on 4 vCPUs (Intel Xeon Platinum 8488C).", "r²SCAN relaxation in a fixed cell, 2 runs (12 atoms, 100 k-points, spin-polarised, cell with vacuum): 32 s (4 steps) and 40 s (5 steps) on 16 vCPUs (Intel Xeon).", "r²SCAN single point (20 atoms, 121 k-points, spin-polarised, cell with vacuum): 5 s on one H100 GPU.", "r²SCAN single point, 3 runs (4 atoms, spin-polarised): from 66 s (3,528 k-points) to 96 s (3,570 k-points) on 4 vCPUs (Intel Xeon), summing to 4.1 min.", "r²SCAN single point, 2 runs (12 atoms, spin-polarised, cell with vacuum): 27 s (196 k-points) and 35 s (210 k-points) on 16 vCPUs.", "Together these used 1.8 vCPU-hours and 5 s of an H100.", "These runs were for 3 cuts of its faces together."]}}